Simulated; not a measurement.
{"formula": "Ca3YMn3O3(BO3)4", "space_group": "Pm", "property": "magnetic ground state among collinear orders", "method": {"name": "r²SCAN+U (U = 1.7 eV on Mn)", "program": "dft", "known_error": "On oxides and halides with a U in our tests, it told rightly whether a magnet has a net moment or is an antiferromagnet in 158 of 184, missed measured ordered moments by 0.3 μB on average, and gave an order to 10 of 11 that really have none. Its competing phases and elements may have used any of our builds. Put on one zero, their energies agreed within 0.13 meV per atom in nine of ten, but about one magnetic run in fifty ended in another state."}, "notes": ["The moments are spins alone, and a site's is that within a sphere whose radius is about 0.4 of its atom's shortest bond.", "A label such as Mn1 counts that element's sites, in the structure's order.", "In our tests on oxides, the gap in r²SCAN with a U missed measured ones by 0.5 eV on average, and was about as often too wide as too narrow."], "caution": "Some of these results are doubtful; see the notes after them.", "structure": {"cell": {"a": 10.54, "b": 5.96, "c": 10.521, "beta": 119.67}, "sites": [["Ca", "1a", 0, 0, 0], ["Ca", "1a", 0.0443, 0, 0.491], ["Ca", "1a", 0.1991, 0, 0.8439], ["Ca", "1a", 0.5494, 0, 0.0338], ["Ca", "1b", 0.1246, 0.5, 0.2845], ["Ca", "1b", 0.714, 0.5, 0.9148], ["Y", "1b", 0.5293, 0.5, 0.5076], ["Y", "1b", 0.7557, 0.5, 0.3288], ["Mn", "2c", 0.3628, 0.2522, 0.6711], ["Mn", "2c", 0.369, 0.2518, 0.1753], ["Mn", "2c", 0.8663, 0.251, 0.6775], ["B", "1a", 0.3235, 0, 0.3955], ["B", "1a", 0.6294, 0, 0.7167], ["B", "1a", 0.6516, 0, 0.4026], ["B", "1b", 0.0862, 0.5, 0.9456], ["B", "1b", 0.0972, 0.5, 0.6266], ["B", "1b", 0.4102, 0.5, 0.9512], ["B", "2c", 0.8606, 0.2557, 0.1791], ["O", "1a", 0.2507, 0, 0.0873], ["O", "1a", 0.2625, 0, 0.4834], ["O", "1a", 0.3882, 0, 0.7872], ["O", "1a", 0.553, 0, 0.2571], ["O", "1a", 0.7772, 0, 0.7717], ["O", "1a", 0.9597, 0, 0.6552], ["O", "1b", 0.1856, 0.5, 0.0935], ["O", "1b", 0.3354, 0.5, 0.5468], ["O", "1b", 0.4611, 0.5, 0.8532], ["O", "1b", 0.4983, 0.5, 0.2721], ["O", "1b", 0.7654, 0.5, 0.6981], ["O", "1b", 0.9475, 0.5, 0.5742], ["O", "2c", 0.0374, 0.2984, 0.8717], ["O", "2c", 0.1702, 0.2984, 0.6536], ["O", "2c", 0.3541, 0.2054, 0.3525], ["O", "2c", 0.3837, 0.2978, -0.001], ["O", "2c", 0.5571, 0.2052, 0.6894], ["O", "2c", 0.7007, 0.2065, 0.4738], ["O", "2c", 0.712, 0.2758, 0.1166], ["O", "2c", 0.9274, 0.2653, 0.0974], ["O", "2c", 0.939, 0.2729, 0.3288]], "relaxed_in": "r²SCAN+U (U = 1.7 eV on Mn)", "starting_structure": "a calculated one from the Materials Project"}, "values": {"magnetic_order": "ferromagnetic", "kind_of_order_is_decided_in_this_method": true, "net_moment_μB_per_formula_unit": 12.0, "magnetisation_T": 0.49, "site_moments_μB": {"Mn1": 3.3, "Mn2": 3.31, "Mn3": 3.31, "O2": 0.06, "O4": 0.07, "O5": 0.07, "O7": 0.07, "O9": 0.07, "O12": 0.07}, "list_of_orders": [{"order": "parallel spins", "energy_meV_per_magnetic_atom": 0}, {"order": "spins opposed in none of the Mn1–Mn1 pairs at 2.95 Å, all of the Mn1–Mn2 pairs at 5.25 Å, half of the Mn1–Mn3 pairs at 5.27 Å and none of the Mn1–Mn2 pairs at 5.27 Å", "energy_meV_per_magnetic_atom": 0.5}, {"order": "spins opposed in none of the Mn1–Mn1 pairs at 2.95 Å, none of the Mn1–Mn2 pairs at 5.25 Å, half of the Mn1–Mn3 pairs at 5.27 Å and none of the Mn1–Mn2 pairs at 5.27 Å", "energy_meV_per_magnetic_atom": 0.7}, {"order": "spins opposed in all of the Mn1–Mn1 pairs at 2.95 Å, all of the Mn1–Mn2 pairs at 5.25 Å, half of the Mn1–Mn3 pairs at 5.27 Å and all of the Mn1–Mn2 pairs at 5.27 Å", "energy_meV_per_magnetic_atom": 8.2}]}, "ground_state": {"method": "r²SCAN+U", "program": "dft", "energy_above_hull_meV_per_atom": 17}, "notes_on_the_results": {"notes": ["By their coarse meshes of k-points, the list's energies can be several meV off.", "This is the lowest state found from 44 collinear starts. The list's distances and energies, per Mn, are from rougher runs with fewer k-points, on the structure relaxed from parallel spins. With the full k-points, and relaxed only where that promised a gain, the best other state lies 0.5 meV per Mn higher. The list leaves out further states, from +0.8 up.", "The electrons with a U may settle in several states, and this is the lowest that a search found in this cell."]}}